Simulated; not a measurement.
{"formula": "CaMgAu4", "space_group": "P6/mmm", "property": "Bader charges", "method": {"name": "r²SCAN, with Bader's analysis of the density", "program": "our DFT code", "known_error": "In our tests on over 100 crystals, our DFT code's and VASP's mean charges of an element differed by 0.01 e in the median, and by about 0.3 e at most, in perchlorates, where our DFT code's match a calculation with all the electrons."}, "notes": ["A Bader charge is not an oxidation state: in a salt it's usually smaller, and in an alloy it also counts how the atoms share the space.", "Our own script averages the atoms' charges, and gives any maximum of the density on a bond between two like atoms of a non-metal or metalloid to those atoms.", "Electrons between the atoms, as in an electride, count as an atom's unless the density has a maximum there.", "The values leave out spin–orbit coupling."], "values": {"mean_charges_e": {"Ca": 1.48, "Mg": 1.61, "Au": -0.77}, "mean_basin_volumes_Å3": {"Ca": 13.7, "Mg": 6.7, "Au": 26.0}}, "structure": {"cell": {"a": 4.646, "c": 6.659}, "sites": [["Ca", "1a", 0, 0, 0], ["Mg", "1b", 0, 0, 0.5], ["Au", "4h", "1/3", "2/3", 0.2762]], "relaxed_in": "r²SCAN", "starting_structure": "a calculated one from the Alexandria database"}, "ground_state": {"method": "r²SCAN", "program": "our DFT code", "energy_above_hull_meV_per_atom": 82, "magnetic_order": "none"}, "run_times": {"this_property": ["Our DFT code, r²SCAN single point with Bader charges (6 atoms, 968 k-points): 16 s on 4 vCPUs (Intel Xeon)."]}}